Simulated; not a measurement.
{"formula": "Ti4Ni2Pd3", "space_group": "C2/m", "property": "Bader charges", "method": {"name": "r²SCAN, with Bader's analysis of the density", "program": "our DFT code", "known_error": "In our tests on over 100 crystals, our DFT code's and VASP's mean charges of an element differed by 0.01 e in the median, and by about 0.3 e at most, in perchlorates, where our DFT code's match a calculation with all the electrons."}, "notes": ["Sites are numbered by element in the order of the structure's list, and are given only where an element's atoms differ by 0.05 e or more.", "A Bader charge is not an oxidation state: in a salt it's usually smaller, and in an alloy it also counts how the atoms share the space.", "Our own script averages the atoms' charges, and gives any maximum of the density on a bond between two like atoms of a non-metal or metalloid to those atoms.", "Electrons between the atoms, as in an electride, count as an atom's unless the density has a maximum there.", "The remaining notes are on the crystal's structure and ground state.", "r²SCAN can give a metal moments that are too large, or that the real one lacks, and can choose the wrong order."], "caution": "The crystal's structure or ground state is in some doubt; see the notes after the results.", "values": {"mean_charges_e": {"Ti": 1.3, "Ni": -0.84, "Pd": -1.18}, "charges_of_unlike_sites_e": {"Ti1": 1.38, "Ti2": 1.23, "Pd1": -1.43, "Pd2": -1.05}, "mean_basin_volumes_Å3": {"Ti": 10.4, "Ni": 15.4, "Pd": 19.2}}, "structure": {"cell": {"a": 8.591, "b": 3.754, "c": 8.32, "beta": 104.58}, "sites": [["Ti", "4i", 0.0244, 0, 0.333], ["Ti", "4i", 0.3301, 0, 0.114], ["Ni", "4i", 0.3337, 0, 0.7882], ["Pd", "2a", 0, 0, 0], ["Pd", "4i", 0.3367, 0, 0.4365]], "relaxed_in": "r²SCAN", "starting_structure": "a calculated one from the Alexandria database"}, "ground_state": {"method": "r²SCAN", "program": "our DFT code", "energy_above_hull_meV_per_atom": 81, "magnetic_order": "ferromagnetic", "kind_of_order_is_decided_in_this_method": false}, "notes_on_the_results": {"notes": ["The remaining notes are on the crystal's structure and ground state.", "The magnetic order is undecided, since the lowest states are too close to rank with confidence."]}, "run_times": {"this_property": ["Our DFT code, r²SCAN single point with Bader charges (9 atoms, 810 k-points, spin-polarised): 84 s on 16 vCPUs (AMD EPYC)."]}}